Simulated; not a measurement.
{"formula": "Cs2CuAs", "space_group": "Cmcm", "property": "electric field gradients and quadrupole couplings", "method": {"name": "r²SCAN+rVV10", "program": "dft", "known_error": "In our tests on 74 crystals, 83 quadrupole couplings of various elements lay typically 10% from the measured ones, and within 25% four times in five, though small ones can be far off."}, "notes": ["The gradients are for atoms at rest. Vzz is the tensor's principal value of largest size. A coupling is the size of eQVzz/h, for the isotope's tabulated quadrupole moment Q (Stone, IAEA, INDC(NDS)-0833, 2021).", "The remaining notes are on the crystal's structure and ground state.", "The gap in r²SCAN+rVV10 is typically 20 to 30% too narrow, by our tests."], "caution": "Some of these results are doubtful; see the notes after them.", "structure": {"cell": {"a": 11.157, "b": 7.566, "c": 6.379}, "sites": [["Cs", "8g", 0.1672, 0.343, 0.25], ["Cu", "4a", 0, 0, 0], ["As", "4c", 0, 0.7781, 0.25]], "relaxed_in": "r²SCAN+rVV10", "starting_structure": "a guess, made by putting other elements into a known structure and scaling its cell"}, "values": {"sites": {"Cs": {"Vzz_1e21_V_per_m2": -6.47, "asymmetry": 0.13, "isotope": "133Cs", "quadrupole_coupling_size_MHz": 0.536, "highest_NQR_line_MHz": 0.115}, "Cu": {"Vzz_1e21_V_per_m2": -9.57, "asymmetry": 0.16, "Vzz_axis": "towards a neighbouring As", "isotope": "63Cu", "quadrupole_coupling_size_MHz": 50.9, "highest_NQR_line_MHz": 25.6}, "As": {"Vzz_1e21_V_per_m2": 1.28, "asymmetry": 0.83, "isotope": "75As", "quadrupole_coupling_size_MHz": 9.62, "highest_NQR_line_MHz": 5.33}}}, "ground_state": {"method": "r²SCAN+rVV10", "program": "dft", "energy_above_hull_meV_per_atom": 0, "magnetic_order": "none"}, "notes_on_the_results": {"notes": ["By Löwdin's projections, Cu's d orbitals hold 9.77 electrons, and dxy + dx²−y² − (dxz + dyz)/2 − dz² is +0.12, with z along the axis of Vzz. These counts move charge from anions to cations, so they compare only between sites with like neighbours, and to about 0.03 electron. A positive imbalance makes Vzz more positive, but uneven p orbitals, which aren't counted, often outweigh it.", "Where the asymmetry is near 1, Vzz's sign and axis say little."]}, "run_times": {"this_property": ["r²SCAN+rVV10 single point with electric field gradients (8 atoms, 150 k-points): 26 s on 4 vCPUs (Intel Xeon).", "r²SCAN+rVV10 single point (8 atoms, 150 k-points): 44 s on 4 vCPUs (Intel Xeon).", "Together these used 4.7 vCPU-minutes."]}}